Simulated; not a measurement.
{"formula": "Cu2SnV3(PO4)6", "space_group": "P1", "property": "relaxed structure and formation energy", "method": {"name": "r²SCAN+U (U = 1 eV on V)", "program": "dft", "known_error": "On oxides and halides with a U in our tests, it missed measured formation enthalpies by 0.03 eV per atom and volumes by 1% on average. Its competing phases and elements may have used any of our builds. Put on one zero, their energies agreed within 0.13 meV per atom in nine of ten, but about one magnetic run in fifty ended in another state."}, "notes": ["A learned potential took the relaxation's first steps, and DFT finished it. No distortion of lower symmetry was looked for, except any that an order of spins or orbitals brings, so the crystal may be unstable against one.", "The values with spin–orbit coupling rest on a further run, with no atom moved and the spins started along c. All the others leave it out.", "The hull is built from a list of measured and predicted phases of these elements, in the same method. Most of those were relaxed by a learned potential and then loosely by DFT, which in a few left the potential's cell as it was.", "The energies of the metals with a U, and of O₂, F₂ and Cl₂, each have a shift that is fitted to measured formation enthalpies.", "A label such as Cu1 counts that element's sites, in the structure's order.", "r²SCAN binds monovalent Cu in oxides too weakly against divalent Cu and the metal, by about 0.1 eV for each Cu atom in our test against measurement. So it makes Cu₂O unstable against CuO and Cu, though the real one is stable.", "r²SCAN+U can choose the wrong magnetic order, or give one to a crystal that really has none.", "With a U, an order of the d orbitals can distort a crystal far more than it really does."], "caution": "Some of these results are doubtful; see the notes after them.", "structure": {"cell": {"a": 8.495, "b": 8.547, "c": 8.558, "alpha": 60.25, "beta": 60.85, "gamma": 60.32}, "sites": [["Cu", "1a", 0, 0, 0], ["Cu", "1a", 0.4649, 0.5187, 0.4024], ["Sn", "1a", 0.9018, 0.381, 0.2484], ["V", "1a", 0.0472, 0.6644, 0.5359], ["V", "1a", 0.4003, 0.8773, 0.744], ["V", "1a", 0.558, 0.1617, 0.024], ["P", "1a", 0.2265, 0.2691, 0.8479], ["P", "1a", 0.2351, 0.5584, 0.1439], ["P", "1a", 0.2364, 0.9752, 0.4257], ["P", "1a", 0.7159, 0.4855, 0.6423], ["P", "1a", 0.7204, 0.0622, 0.3549], ["P", "1a", 0.7252, 0.7754, 0.9245], ["O", "1a", 0.043, 0.3169, 0.0095], ["O", "1a", 0.0454, 0.5379, 0.195], ["O", "1a", 0.0472, 0.1345, 0.4059], ["O", "1a", 0.2167, 0.1016, 0.8306], ["O", "1a", 0.225, 0.7567, 0.983], ["O", "1a", 0.2299, 0.4352, 0.6599], ["O", "1a", 0.2397, 0.9474, 0.6167], ["O", "1a", 0.2423, 0.7836, 0.4436], ["O", "1a", 0.2437, 0.5718, 0.313], ["O", "1a", 0.4067, 0.2127, 0.8854], ["O", "1a", 0.4077, 0.0232, 0.2605], ["O", "1a", 0.4084, 0.3979, 0.0839], ["O", "1a", 0.534, 0.6425, 0.7027], ["O", "1a", 0.5421, 0.0213, 0.5073], ["O", "1a", 0.5492, 0.8338, 0.8728], ["O", "1a", 0.6967, 0.4751, 0.4742], ["O", "1a", 0.7007, 0.2594, 0.3395], ["O", "1a", 0.7093, 0.6065, 0.1138], ["O", "1a", 0.7243, 0.2942, 0.8052], ["O", "1a", 0.7256, 0.9362, 0.9556], ["O", "1a", 0.7378, 0.0823, 0.1551], ["O", "1a", 0.8962, 0.526, 0.579], ["O", "1a", 0.9062, 0.9087, 0.3853], ["O", "1a", 0.9086, 0.7182, 0.7685]], "relaxed_in": "r²SCAN+U (U = 1 eV on V)", "before_relaxation": {"source": "a calculated one from the Materials Project", "space_group": "R3", "cell": {"a": 8.634, "c": 21.262}, "sites": [["Cu", "3a", 0, 0, 0], ["Cu", "3a", 0, 0, 0.497], ["Sn", "3a", 0, 0, 0.6422], ["V", "3a", 0, 0, 0.1424], ["V", "3a", 0, 0, 0.3571], ["V", "3a", 0, 0, 0.8574], ["P", "9b", 0.0393, 0.3723, 0.4175], ["P", "9b", 0.0467, 0.6704, 0.9157], ["O", "9b", 0.0102, 0.2075, 0.6892], ["O", "9b", 0.0203, 0.1835, 0.4192], ["O", "9b", 0.025, 0.839, 0.9183], ["O", "9b", 0.144, 0.6675, 0.8557], ["O", "9b", 0.144, 0.6726, 0.9763], ["O", "9b", 0.1462, 0.4718, 0.4762], ["O", "9b", 0.1667, 0.6907, 0.2438], ["O", "9b", 0.1681, 0.4843, 0.7492]]}}, "values": {"formation_energy_eV_per_atom": -2.273, "energy_above_hull_meV_per_atom": 29, "band_gap_eV": 0.05, "gap_is_direct": true, "least_direct_gap_eV": 0.05, "density_g_per_cm3": 3.62, "volume_Å3_per_atom": 12.33, "magnetic_order": "ferrimagnetic", "kind_of_order_is_decided_in_this_method": true, "net_moment_μB_per_formula_unit": 3.0, "formation_energy_with_spin_orbit_eV_per_atom": -2.272, "band_gap_with_spin_orbit_eV": 0.05, "dimensions_of_bonding": 3, "is_polar": true, "nearest_neighbours_Å": {"P–O": 1.5, "V–O": 1.84, "Cu–O": 1.93, "Sn–O": 1.99}, "neighbours": {"Cu1": "4 O (3 at 1.93 to 2.02 and 1 at 2.76 Å) [CuO₄, all to one side, with angles of 59 to 140°; 2 more O at 2.86 to 2.90 Å]", "Cu2": "6 O at 2.13 to 2.38 Å", "Sn": "6 O at 1.99 to 2.07 Å [SnO₆ octahedron, angles 78 to 99°]", "V1": "6 O at 1.91 to 2.03 Å [VO₆ octahedron, angles 78 to 97°]", "V2": "6 O at 1.84 to 2.00 Å [VO₆ octahedron, angles 79 to 97°]", "V3": "6 O at 1.91 to 1.99 Å [VO₆ octahedron, angles 85 to 95°]", "P1, P2, P3, P4, P5 and P6": "4 O at 1.50 to 1.57 Å", "O1, O2 and O3": "1 P at 1.53 Å and 1 Sn at 1.99 to 2.00 Å (P–O–Sn 150 to 152°)", "O4, O5, O6, O8 and O9": "1 P at 1.53 to 1.56 Å, 1 Cu at 1.99 to 2.22 Å and 1 V at 1.98 to 2.03 Å", "O7, O10, O11, O12, O13, O14, O15, O19, O20, O22 and O24": "1 P at 1.50 to 1.54 Å and 1 V at 1.84 to 1.95 Å (P–O–V 141 to 161°)", "O16, O17 and O18": "1 P at 1.54 to 1.57 Å, 1 Sn at 2.06 to 2.07 Å and 1 Cu at 2.15 to 2.38 Å", "O21": "1 P at 1.57 Å, 1 Cu at 1.93 Å and 1 V at 1.99 Å", "O23": "1 P at 1.51 Å, 1 V at 1.95 Å (P–O–V 151°) and 1 Cu at 2.76 Å"}, "shortest_distances_of_other_pairs_Å": {"Cu–P": 2.91, "Cu–V": 2.92, "Cu–Sn": 3.06}, "lowest_mixture_of_other_formulas": [{"formula": "VPO4", "space_group": "Cmcm", "share_of_atoms": 0.333, "formation_energy_eV_per_atom": -2.574, "structure_is_from": "the Materials Project"}, {"formula": "SnP2O7", "space_group": "P-1", "share_of_atoms": 0.278, "formation_energy_eV_per_atom": -2.341, "structure_is_from": "the Materials Project"}, {"formula": "Cu(VO)2(PO4)2", "space_group": "P2_1/c", "share_of_atoms": 0.208, "formation_energy_eV_per_atom": -2.283, "structure_is_by_analogy": true}, {"formula": "Cu3(PO4)2", "space_group": "P-1", "share_of_atoms": 0.181, "formation_energy_eV_per_atom": -1.758, "structure_is_from": "the Materials Project"}], "energy_above_that_mixture_meV_per_atom": 29}, "notes_on_the_results": {"notes": ["The crystal's relaxation moved far from the starting structure.", "The crystal's relaxation began in space group R3 with 36 atoms in the primitive cell, and didn't keep that symmetry.", "Through its 4 O, Cu1 shares edges with 1 V and 1 P, and corners with 2 V and 2 P. Through its 6 O, Cu2 shares faces with 1 Sn and 1 V, and corners with 6 P. Through its 6 O, Sn shares a face with 1 Cu, and corners with 6 P. Through its 6 O, V1 shares a face with 1 Cu, and corners with 1 Cu and 6 P. Through its 6 O, V2 shares an edge with 1 Cu, and corners with 6 P. Through its 6 O, V3 shares corners with 1 Cu and 6 P. Through their 4 O, P1 and P2 each share corners with 2 Cu, 1 Sn and 3 V. Through their 4 O, P3, P4 and P6 each share corners with 1 Cu, 1 Sn and 3 V. Through its 4 O, P5 shares an edge with 1 Cu, and corners with 1 Cu, 1 Sn and 3 V.", "The formation energy is relative to fcc Cu, grey Sn, V's fitted energy, black P (measured enthalpies usually start from red P or else from white P, which lies higher) and O₂'s fitted energy.", "No other structure of this formula was found to lie lower.", "Occupations of the d shells' natural orbitals, out of 1 for each spin, with U = 1 eV on V: V2, majority 0.98, 0.32, 0.27, 0.25, 0.24 and minority 0.28, 0.25, 0.18, 0.17, 0.10; V1, majority 0.98, 0.74, 0.25, 0.24, 0.17 and minority 0.22 × 2, 0.12, 0.10, 0.07; V3, majority 0.98, 0.52, 0.28, 0.26, 0.20 and minority 0.25, 0.23, 0.15, 0.12, 0.09.", "The electrons with a U may settle in several states, and this is the lowest that a search found in this cell. The orbitals with a U have less symmetry than the starting structure, and the atoms were free to follow.", "The band gap is direct, at a point near k = (0.07, 0.09, 0.28). Both edges of the gap belong to the majority spin. The valence bands are as high at the zone-boundary point k = (0, 0, 0.5), to within 0.01 eV. The conduction bands are as low at Γ, to within 0.01 eV. Here k is in the reciprocal axes of the conventional cell.", "Spin–orbit coupling changes the gap by at most a third, and on average narrows the direct gaps by under a third of the least one, so the bands are taken not to be inverted by it. Its band edges weren't searched for again with spin–orbit coupling, so its gap with that may be too wide.", "The crystal has moments on Cu, which has no U, and in our tests on such compounds so narrow a gap in r²SCAN+U was typically a seventh of HSE06's."]}, "run_times": {"relaxation_and_ground_state": ["The learned potential PET-OMat, first guess at the structure, which DFT may not use (36 atoms): 23 s on 4 vCPUs (Intel Xeon).", "r²SCAN+U single point, 2 runs (36 atoms, spin-polarised): 3.5 min (3×3×3 k-mesh) and 11 min (4×4×4 k-mesh, light settings) on 16 vCPUs (AMD EPYC).", "r²SCAN+U search for the lowest filling of the orbitals, 3 runs (36 atoms, spin-polarised, light settings): from 95 s (8 k-points) to 12 min (9 k-points) on 4 vCPUs (AMD EPYC), summing to 24 min.", "r²SCAN+U single point, 55 runs: from 27 s (36 atoms, 3×3×3 k-mesh, spin-polarised, light settings) to 6.8 min (72 atoms, 96 k-points, spin-polarised) on 16 vCPUs (AMD EPYC), summing to 93 min.", "r²SCAN+U relaxation, 6 runs (spin-polarised): from 6.2 min (36 atoms, 108 k-points, 6 steps) to 19 min (72 atoms, 48 k-points, 17 steps) on 16 vCPUs (AMD EPYC), summing to 71 min.", "r²SCAN+U single point with band energies, 3 runs (36 atoms, spin-polarised): from 80 s (4×4×4 k-mesh, bands at 22 k-points) to 6.2 min (6×6×6 k-mesh, bands at 261 k-points) on 16 vCPUs (AMD EPYC), summing to 11 min.", "r²SCAN+U+SOC single point with band energies (36 atoms, 4×4×4 k-mesh, bands at 22 k-points): 4.5 min on 16 vCPUs (AMD EPYC).", "Together these used 53 vCPU-hours."]}}